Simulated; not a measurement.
{"formula": "Hf2Zn3Al", "space_group": "Pmm2", "property": "orbital make-up of the electronic states", "method": {"name": "r²SCAN, with Löwdin's projections of the states", "program": "our DFT code", "known_error": "In our tests on 61 crystals, our DFT code and VASP agreed within 0.05 eV on a centre and 1 point on a share nine times in ten, but another choice of orbitals often changes a share by 10 to 60% of itself, and typically moves a centre by 0.1 eV, or by 0.3 for an early metal's d and 0.7 for a metal's p."}, "notes": ["Our DFT code projects the states on free atoms' orbitals, made orthogonal by Löwdin's method, and our own script averages over energy, so counts and shares are approximate.", "A shell's centre is the mean energy of the middle 80% of its filled states, over all its element's atoms, and its marks are the means around their 10% and 90% points. Its count includes its share of the bonds, so a formally empty shell has one too.", "In our tests against measurement (in arXiv:1505.05245 and arXiv:2007.11150), r²SCAN put the d states of Zn and Cd 1.6 to 3.2 eV too high.", "Energies are from the Fermi level, and states are counted down to −17 eV. A shell may have gaps between its marks, so its centre is a mean and needn't be a level. Weight in a distant band can pull a mark far out, and the centre too.", "Densities of states are of both spins, and are converged to about 5%, except beside narrow peaks and in dips. Those at the Fermi level are averaged over about 0.1 eV, so beside a steep edge they take in its tail.", "The rest of the states lies in shells that aren't named, such as most elements' outer s, or in no orbital, as between the atoms. Most metals' empty p shells aren't projected on, so their neighbours' counts and shares take in part of that weight.", "These states are calculated without spin–orbit coupling, which would split Hf 5d."], "structure": {"cell": {"a": 3.14, "b": 4.295, "c": 7.426}, "sites": [["Hf", "1a", 0, 0, 0], ["Hf", "1b", 0, 0.5, 0.4973], ["Zn", "1c", 0.5, 0, 0.3313], ["Zn", "1c", 0.5, 0, 0.6623], ["Zn", "1d", 0.5, 0.5, 0.1678], ["Al", "1d", 0.5, 0.5, 0.8319]], "relaxed_in": "r²SCAN", "starting_structure": "a calculated one from the Alexandria database"}, "values": {"filled_shells": {"Hf 5d": {"electrons_per_atom": 3.6, "centre_eV": -2.07, "lower_mark_eV": -6.0, "upper_mark_eV": -0.3}, "Zn 3d": {"electrons_per_atom": 9.9, "centre_eV": -7.44, "lower_mark_eV": -7.9, "upper_mark_eV": -6.9}, "Al 3p": {"electrons_per_atom": 2.8, "centre_eV": -3.14, "lower_mark_eV": -7.1, "upper_mark_eV": -0.9}}, "states_at_the_fermi_level_per_eV_per_atom": 0.4, "mean_states_per_eV_per_atom_in_ranges_from_the_fermi_level": {"−1.5 to 0 eV": 0.57, "−0.3 to 0 eV": 0.48, "0 to 0.3 eV": 0.35, "0 to 1.5 eV": 0.32}, "shares_at_the_fermi_level_percent": {"Hf 5d": 75, "Al 3p": 6, "Zn 3d": 2, "the rest": 17}, "states_at_the_fermi_level_per_eV_per_atom_of_its_element": {"Hf 5d": 0.89, "Zn 3d": 0.017, "Al 3p": 0.14}}, "ground_state": {"method": "r²SCAN", "program": "our DFT code", "energy_above_hull_meV_per_atom": 5, "magnetic_order": "none"}, "notes_on_the_results": {"notes": ["Within 1.5 eV of the Fermi level the density of states, per eV and atom and averaged over about 0.1 eV, is highest (0.75) at −0.95 eV. It stays above half of that from −2.53 to +0.03 eV, which reaches beyond those 1.5 eV. Within 1.5 eV of the Fermi level it is lowest (0.24) at +0.75 eV."]}, "run_times": {"this_property": ["Our DFT code, r²SCAN single point with density of states (6 atoms, 440 k-points, 2,835-point k-mesh for the density of states): 24 s on 16 vCPUs (AMD EPYC)."]}}